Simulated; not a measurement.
{"material": "amorphous Sr₀.₉Zn₀.₁O₀.₈₆N₀.₁ on monolayer WS₂", "family": "amorphous insulators on monolayer channels", "design": {"channel": "WS2", "host": "Sr", "guest": "Zn", "share": 0.1, "nitrogen": 0.1}, "what": "one periodic stack of amorphous Sr₀.₉Zn₀.₁O₀.₈₆N₀.₁ and monolayer WS₂, with two interfaces", "formula": "Sr53W12Zn6H8N6O54S24", "method": "A stack is periodic, with one perfect trigonal prismatic sheet of 12 formula units between the two faces of a film of the insulator. The film was melted and quenched alone by the learned potential PET-MAD, with every mass set to 25 u, and four hydrogens on each face, which extra anions balance (two H₂O in an oxide). Restraints kept it within 21 Å, the anions apart, and each hydrogen on an anion near its face. That potential, with D3's dispersion, laid the sheet on the film and set the stack's height. Then r²SCAN+rVV10 relaxed its atoms for up to about eight steps at Γ, and r²SCAN at one other k-point lined up the sheet and the film's middle by the potentials at their atoms. The insulator's edges are medians over 6 cells of the glass alone, which PET-MAD quenched and r²SCAN relaxed. They are from PBE0 with 1/ε∞ of exact exchange, in one snapshot of PET-MAD's zero-point and 300 K vibrations. The sheet is cut from the 2H crystal, as r²SCAN+rVV10 relaxes that. Its edges are the free sheet's in HSE06, each moved as spin–orbit coupling moves r²SCAN's. The code is our DFT code, but for the crystal, the spin–orbit shifts and the glass's ε∞, which are VASP's.", "check_against_measurements": {"summary": "This method failed its check, against 20 barriers for holes by photoemission on MoS₂ and WS₂ of one or more layers. A change of insulator was 1.31 eV off (root mean square), where 0.5 was allowed and predicting no change gives 1.28. The values were 1.0 eV off, and the worst, one each of TiO₂ and ZnO, 2.5 eV. Three changes of channel on silica were 0.95 eV off, against 0.57. Six conduction edges by internal photoemission were from 0.4 eV too low to 1.4 eV too high. These figures are from before hydrogen was tethered to the anions in the melt. The channel's gap, which the barrier for electrons subtracts, is unchecked, as are the density, the permittivity and the bonds.", "properties": {}}, "caveats": ["The barriers rest on the dipoles of the film's faces, which the potential and the assumed amount of hydrogen set, and the standard errors leave that out. The potential feels no long-range field, and nothing keeps a film unpolarised. So a stack's barriers are for the film's middle, between faces whose own can differ by 2 eV. An insulator that is grown on a sheet may meet it quite differently, and its screening of the sheet's gap isn't included.", "A stack has a gap if r²SCAN gives it over 0.3 eV at its one k-point. The others are averaged in, and the mean is unsound if they are the majority.", "By our own rule, a cell is partly crystallised if its cations' strongest Bragg peak is over half a perfect crystal's. Glassy ones have 0.15 to 0.4 of it, and some lie between.", "The hybrid's gaps of these glasses can miss those of real films by about 2 eV either way. Silica's is 9.9 eV against a measured 8.9 (Afanas'ev and Stesmans, 2000).", "The quick quench leaves defects in some films, such as molecules of water, or silicon with under four anions."], "this_stack": {"electron_barrier_ev": null, "hole_barrier_ev": null, "r2scan_gap_at_one_k_point_ev": 0.019}, "mean_of_all_stacks": {"electron_barrier_ev": null, "hole_barrier_ev": null, "percent_with_a_gap": 6.25}, "partly_crystallised": false, "strongest_bragg_peak_of_the_cations": 0.319, "closest_pair_across_without_hydrogen": {"atoms": "S–O", "angstrom": 2.9}, "hydrogens_on_no_anion": 0, "quench_ps": 15.3, "structure_from_learned_potential": {"lattice_angstrom": [[10.97, 0.0, 0.0], [-5.485, 9.5, 0.0], [0.0, 0.0, 28.471]], "sites_fractional": [["W", 0.1421, 0.6567, 0.0475], ["S", 0.8102, 0.3237, 0.9929], ["S", 0.812, 0.327, 0.1031], ["W", 0.3106, 0.9932, 0.0477], ["S", 0.9772, 0.6573, 0.9922], ["S", 0.9768, 0.6586, 0.1024], ["W", 0.1434, 0.1581, 0.047], ["S", 0.8108, 0.8251, 0.9919], ["S", 0.8115, 0.8253, 0.1018], ["W", 0.3111, 0.493, 0.0475], ["S", 0.9768, 0.1587, 0.9922], ["S", 0.9775, 0.1579, 0.1021], ["W", 0.4782, 0.8256, 0.0474], ["S", 0.1435, 0.4909, 0.9928], ["S", 0.1439, 0.4917, 0.1027], ["W", 0.4776, 0.3257, 0.0473], ["S", 0.1453, 0.9926, 0.9919], ["S", 0.1433, 0.9908, 0.1014], ["W", 0.6442, 0.6588, 0.047], ["S", 0.3098, 0.3265, 0.9928], ["S", 0.3104, 0.325, 0.1019], ["W", 0.811, 0.9917, 0.0472], ["S", 0.4776, 0.6598, 0.9921], ["S", 0.4778, 0.6591, 0.1022], ["W", 0.646, 0.1591, 0.0488], ["S", 0.3098, 0.8255, 0.9938], ["S", 0.308, 0.8254, 0.1009], ["W", 0.8109, 0.4913, 0.0473], ["S", 0.4811, 0.1573, 0.9943], ["S", 0.4767, 0.1602, 0.1027], ["W", 0.9775, 0.8248, 0.0468], ["S", 0.6443, 0.4911, 0.9921], ["S", 0.644, 0.492, 0.1019], ["W", 0.9769, 0.3246, 0.0476], ["S", 0.6439, 0.993, 0.9928], ["S", 0.645, 0.9918, 0.1027], ["O", 0.2559, 0.9307, 0.7306], ["Sr", 0.6011, 0.2581, 0.8615], ["Sr", 0.4397, 0.8331, 0.192], ["O", 0.254, 0.6124, 0.718], ["O", 0.3861, 0.835, 0.8923], ["Sr", 0.8433, 0.7659, 0.673], ["O", 0.3933, 0.2188, 0.9049], ["O", 0.6186, 0.63, 0.7233], ["O", 0.7206, 0.8694, 0.639], ["O", 0.9175, 0.2714, 0.6914], ["Sr", 0.1187, 0.2785, 0.4366], ["O", 0.158, 0.0799, 0.8252], ["Sr", 0.99, 0.7333, 0.5694], ["O", 0.7395, 0.3902, 0.2819], ["O", 0.8932, 0.852, 0.5242], ["Sr", 0.0137, 0.4512, 0.7525], ["Sr", 0.4609, 0.3274, 0.4424], ["O", 0.6829, 0.7052, 0.3518], ["O", 0.7409, 0.5796, 0.6138], ["Sr", 0.9356, 0.0602, 0.822], ["Sr", 0.5125, 0.7692, 0.6849], ["Sr", 0.3361, 0.8129, 0.7857], ["O", 0.362, 0.6861, 0.3292], ["N", 0.3369, 0.7946, 0.437], ["Sr", 0.598, 0.0923, 0.4264], ["Sr", 0.1245, 0.639, 0.3835], ["O", 0.5742, 0.2792, 0.7042], ["Sr", 0.6409, 0.1267, 0.2568], ["O", 0.0337, 0.2212, 0.5927], ["Sr", 0.3457, 0.1684, 0.7653], ["Sr", 0.6977, 0.4768, 0.7637], ["Sr", 0.0408, 0.1189, 0.6838], ["O", 0.9885, 0.9966, 0.4205], ["Sr", 0.7941, 0.9632, 0.3635], ["O", 0.4118, 0.6083, 0.6082], ["O", 0.4393, 0.0395, 0.2065], ["Sr", 0.3429, 0.4251, 0.5379], ["Sr", 0.9556, 0.3636, 0.5392], ["N", 0.5722, 0.9003, 0.5377], ["Sr", 0.4219, 0.2526, 0.2158], ["O", 0.1783, 0.4584, 0.4957], ["O", 0.617, 0.2619, 0.4818], ["Sr", 0.1685, 0.4407, 0.6438], ["Sr", 0.8985, 0.0227, 0.2394], ["O", 0.9039, 0.9444, 0.7422], ["Sr", 0.1938, 0.977, 0.4577], ["Zn", 0.453, 0.8032, 0.589], ["Sr", 0.8171, 0.4165, 0.6525], ["Sr", 0.3884, 0.94, 0.3432], ["O", 0.3853, 0.112, 0.3995], ["O", 0.8812, 0.2369, 0.2144], ["O", 0.3207, 0.3788, 0.3811], ["O", 0.0858, 0.9303, 0.6394], ["O", 0.3587, 0.12, 0.2923], ["O", 0.1199, 0.821, 0.3381], ["Sr", 0.3638, 0.081, 0.6575], ["Sr", 0.574, 0.8054, 0.8565], ["Sr", 0.8781, 0.6697, 0.8847], ["O", 0.2741, 0.3082, 0.7025], ["O", 0.0646, 0.4855, 0.3102], ["Sr", 0.8369, 0.0113, 0.4849], ["Sr", 0.5181, 0.3386, 0.3279], ["O", 0.2244, 0.9092, 0.536], ["Sr", 0.7846, 0.0981, 0.6181], ["N", 0.0584, 0.3221, 0.859], ["Sr", 0.2673, 0.9791, 0.8741], ["O", 0.7239, 0.2576, 0.5853], ["O", 0.8356, 0.446, 0.8861], ["Sr", 0.1714, 0.5928, 0.8849], ["Sr", 0.1885, 0.9175, 0.2405], ["Sr", 0.1626, 0.0601, 0.3508], ["O", 0.7903, 0.3202, 0.7947], ["O", 0.6495, 0.0858, 0.3437], ["N", 0.1534, 0.1287, 0.2038], ["O", 0.0524, 0.5575, 0.6076], ["O", 0.6497, 0.8785, 0.4347], ["O", 0.5811, 0.8649, 0.7697], ["Sr", 0.6459, 0.1216, 0.7506], ["O", 0.4324, 0.4337, 0.2671], ["O", 0.4854, 0.3832, 0.8102], ["Zn", 0.4908, 0.8374, 0.4782], ["O", 0.741, 0.0803, 0.8703], ["Sr", 0.4988, 0.4306, 0.655], ["Sr", 0.6679, 0.7333, 0.565], ["O", 0.9134, 0.552, 0.5045], ["O", 0.6425, 0.9033, 0.2421], ["Sr", 0.1986, 0.6797, 0.5091], ["O", 0.5729, 0.5468, 0.4948], ["Sr", 0.167, 0.7482, 0.6702], ["O", 0.9027, 0.786, 0.2456], ["Sr", 0.0354, 0.8356, 0.7745], ["O", 0.1004, 0.7424, 0.843], ["Sr", 0.3857, 0.5109, 0.7622], ["O", 0.4051, 0.2557, 0.5917], ["O", 0.425, 0.905, 0.6381], ["Zn", 0.719, 0.7994, 0.7656], ["Sr", 0.8479, 0.3222, 0.3467], ["O", 0.8697, 0.2438, 0.448], ["O", 0.7847, 0.7769, 0.8293], ["O", 0.9347, 0.6118, 0.7212], ["Sr", 0.4622, 0.6477, 0.3992], ["O", 0.4558, 0.0616, 0.8117], ["O", 0.2487, 0.2067, 0.4891], ["Sr", 0.4884, 0.0861, 0.5474], ["Zn", 0.8185, 0.4029, 0.4509], ["Sr", 0.8015, 0.6911, 0.45], ["O", 0.0019, 0.1289, 0.3141], ["Sr", 0.6701, 0.424, 0.5447], ["Sr", 0.2984, 0.3426, 0.8636], ["Zn", 0.2309, 0.6543, 0.2815], ["N", 0.8373, 0.5108, 0.3957], ["Sr", 0.9544, 0.4841, 0.2313], ["O", 0.3485, 0.5974, 0.8353], ["N", 0.1977, 0.6985, 0.2233], ["Sr", 0.5546, 0.6821, 0.2811], ["Sr", 0.2096, 0.3706, 0.3057], ["Sr", 0.8602, 0.6504, 0.3233], ["Sr", 0.1424, 0.079, 0.5656], ["Zn", 0.889, 0.3292, 0.8529], ["H", 0.8732, 0.2237, 0.1809], ["H", 0.1586, 0.2233, 0.2098], ["H", 0.1356, 0.1176, 0.1686], ["H", 0.8579, 0.7431, 0.2163], ["H", 0.4267, 0.8763, 0.9221], ["H", 0.763, 0.0917, 0.9033], ["H", 0.4096, 0.2404, 0.9376], ["H", 0.0291, 0.2635, 0.8895]]}, "structure_after_r2scan": {"lattice_angstrom": [[10.97, 0.0, 0.0], [-5.485, 9.5, 0.0], [0.0, 0.0, 28.471]], "sites_fractional": [["W", 0.0936, 0.63, 0.0467], ["S", 0.7617, 0.2967, 0.9912], ["S", 0.7626, 0.2979, 0.1019], ["W", 0.2611, 0.9659, 0.0462], ["S", 0.9293, 0.6319, 0.9914], ["S", 0.9279, 0.6308, 0.1023], ["W", 0.0956, 0.1261, 0.0461], ["S", 0.7617, 0.7974, 0.9902], ["S", 0.7614, 0.7977, 0.1017], ["W", 0.2621, 0.4707, 0.0467], ["S", 0.9298, 0.1311, 0.9913], ["S", 0.9299, 0.13, 0.1009], ["W", 0.4274, 0.7928, 0.0464], ["S", 0.0943, 0.4654, 0.9909], ["S", 0.0937, 0.4648, 0.1024], ["W", 0.4274, 0.2961, 0.0457], ["S", 0.0945, 0.9615, 0.9896], ["S", 0.0941, 0.9604, 0.1016], ["W", 0.5952, 0.6319, 0.0461], ["S", 0.2592, 0.3007, 0.9921], ["S", 0.2617, 0.2993, 0.1007], ["W", 0.7625, 0.9635, 0.0459], ["S", 0.4291, 0.6309, 0.9899], ["S", 0.4303, 0.6299, 0.1025], ["W", 0.5947, 0.1311, 0.0468], ["S", 0.2602, 0.7973, 0.9913], ["S", 0.2595, 0.7985, 0.101], ["W", 0.7635, 0.4639, 0.0463], ["S", 0.4296, 0.1283, 0.9917], ["S", 0.428, 0.1313, 0.1018], ["W", 0.9284, 0.797, 0.0464], ["S", 0.5969, 0.4655, 0.9913], ["S", 0.5944, 0.4634, 0.1012], ["W", 0.9297, 0.2991, 0.0463], ["S", 0.5945, 0.9631, 0.9916], ["S", 0.5969, 0.9646, 0.101], ["O", 0.2905, 0.9806, 0.729], ["Sr", 0.6195, 0.3408, 0.864], ["Sr", 0.4255, 0.8159, 0.1873], ["O", 0.2788, 0.6538, 0.7231], ["O", 0.4312, 0.8813, 0.8879], ["Sr", 0.8576, 0.7856, 0.6689], ["O", 0.4019, 0.2631, 0.907], ["O", 0.6395, 0.6652, 0.7204], ["O", 0.7319, 0.8866, 0.6332], ["O", 0.9309, 0.3096, 0.7099], ["Sr", 0.1355, 0.2901, 0.4375], ["O", 0.1794, 0.1188, 0.8249], ["Sr", 0.0002, 0.7258, 0.5679], ["O", 0.7345, 0.3711, 0.2835], ["O", 0.9054, 0.8477, 0.5214], ["Sr", 0.0463, 0.5088, 0.7647], ["Sr", 0.4697, 0.3147, 0.4474], ["O", 0.6925, 0.7053, 0.3393], ["O", 0.7535, 0.5873, 0.6136], ["Sr", 0.9698, 0.1238, 0.8093], ["Sr", 0.5343, 0.8005, 0.6839], ["Sr", 0.3773, 0.8649, 0.788], ["O", 0.3633, 0.6632, 0.3194], ["N", 0.3565, 0.7682, 0.4257], ["Sr", 0.593, 0.0719, 0.428], ["Sr", 0.1214, 0.6254, 0.3785], ["O", 0.6069, 0.3155, 0.7111], ["Sr", 0.6253, 0.1034, 0.2564], ["O", 0.0719, 0.2364, 0.6082], ["Sr", 0.3825, 0.2146, 0.7667], ["Sr", 0.7303, 0.5413, 0.7685], ["Sr", 0.1213, 0.1269, 0.6796], ["O", 0.0124, 0.0153, 0.4173], ["Sr", 0.8064, 0.9561, 0.3623], ["O", 0.4205, 0.5988, 0.6186], ["O", 0.4293, 0.0241, 0.1995], ["Sr", 0.3459, 0.423, 0.5443], ["Sr", 0.9735, 0.3723, 0.5526], ["N", 0.5073, 0.8297, 0.5319], ["Sr", 0.4177, 0.2364, 0.2149], ["O", 0.1733, 0.4473, 0.5026], ["O", 0.6213, 0.2374, 0.4869], ["Sr", 0.1835, 0.458, 0.6583], ["Sr", 0.8918, 0.007, 0.2374], ["O", 0.9362, 0.9805, 0.735], ["Sr", 0.1901, 0.9801, 0.458], ["Zn", 0.4209, 0.7601, 0.5905], ["Sr", 0.8373, 0.443, 0.6615], ["Sr", 0.3903, 0.9211, 0.3428], ["O", 0.3909, 0.0989, 0.4002], ["O", 0.8641, 0.2161, 0.2132], ["O", 0.3334, 0.3672, 0.3799], ["O", 0.0947, 0.9236, 0.6354], ["O", 0.37, 0.0991, 0.2897], ["O", 0.1218, 0.8091, 0.3332], ["Sr", 0.4493, 0.119, 0.6594], ["Sr", 0.6078, 0.8095, 0.8531], ["Sr", 0.9254, 0.7418, 0.8843], ["O", 0.3055, 0.3454, 0.7097], ["O", 0.0596, 0.4712, 0.3085], ["Sr", 0.866, 0.0125, 0.4797], ["Sr", 0.5157, 0.3181, 0.3283], ["O", 0.2327, 0.9034, 0.5315], ["Sr", 0.8362, 0.1311, 0.642], ["N", 0.0675, 0.3756, 0.8571], ["Sr", 0.3048, 0.0274, 0.8747], ["O", 0.729, 0.243, 0.6009], ["O", 0.8481, 0.5092, 0.8985], ["Sr", 0.2212, 0.6504, 0.8888], ["Sr", 0.179, 0.8999, 0.2412], ["Sr", 0.1704, 0.0532, 0.3487], ["O", 0.8154, 0.3926, 0.8055], ["O", 0.6495, 0.0634, 0.3439], ["N", 0.1486, 0.1101, 0.2036], ["O", 0.0638, 0.5626, 0.6143], ["O", 0.6773, 0.8351, 0.4367], ["O", 0.6165, 0.9069, 0.7696], ["Sr", 0.693, 0.1842, 0.7623], ["O", 0.4286, 0.4114, 0.2669], ["O", 0.5053, 0.4327, 0.8132], ["Zn", 0.5065, 0.7906, 0.4685], ["O", 0.7952, 0.0391, 0.8719], ["Sr", 0.5173, 0.458, 0.6576], ["Sr", 0.6767, 0.7395, 0.5638], ["O", 0.9108, 0.5308, 0.5084], ["O", 0.6318, 0.889, 0.2343], ["Sr", 0.2241, 0.6845, 0.5019], ["O", 0.5782, 0.5254, 0.5021], ["Sr", 0.1867, 0.7796, 0.6709], ["O", 0.8912, 0.7653, 0.2417], ["Sr", 0.0635, 0.8757, 0.7742], ["O", 0.1383, 0.7842, 0.8432], ["Sr", 0.4124, 0.5535, 0.7622], ["O", 0.4166, 0.2573, 0.5987], ["O", 0.4279, 0.9027, 0.6322], ["Zn", 0.7522, 0.8408, 0.7602], ["Sr", 0.8452, 0.3017, 0.3492], ["O", 0.8703, 0.2279, 0.4377], ["O", 0.81, 0.7753, 0.8178], ["O", 0.9602, 0.653, 0.7232], ["Sr", 0.4783, 0.6309, 0.3849], ["O", 0.494, 0.1213, 0.8181], ["O", 0.2521, 0.2071, 0.4914], ["Sr", 0.4955, 0.0465, 0.5515], ["Zn", 0.8242, 0.3856, 0.4544], ["Sr", 0.7954, 0.6683, 0.4569], ["O", 0.0069, 0.1146, 0.3102], ["Sr", 0.6648, 0.398, 0.5526], ["Sr", 0.3018, 0.3747, 0.8615], ["Zn", 0.2268, 0.6362, 0.2755], ["N", 0.8399, 0.5001, 0.3981], ["Sr", 0.9402, 0.4587, 0.2323], ["O", 0.3682, 0.629, 0.8356], ["N", 0.1815, 0.6787, 0.2183], ["Sr", 0.5645, 0.6655, 0.269], ["Sr", 0.2112, 0.36, 0.3046], ["Sr", 0.8589, 0.6349, 0.3205], ["Sr", 0.1702, 0.0807, 0.5676], ["Zn", 0.9211, 0.419, 0.8633], ["H", 0.8503, 0.1951, 0.1801], ["H", 0.1535, 0.2049, 0.2093], ["H", 0.1322, 0.0987, 0.1682], ["H", 0.8695, 0.7299, 0.21], ["H", 0.5046, 0.9474, 0.9081], ["H", 0.8118, 0.0879, 0.9016], ["H", 0.4237, 0.2947, 0.9388], ["H", 0.0374, 0.3046, 0.8847]]}, "definitions": "The barrier for holes is the channel's valence edge less the insulator's, and that for electrons is the insulator's conduction edge less the channel's. By our own rule, the glass's valence edge passes over one filled level for every 20 anions, which in oxides usually puts it 0.2 to 0.7 eV under the highest, and with nitrogen can put it further. Its conduction edge passes over up to as many empty levels that are spread over fewer than ten atoms.", "notes_on_the_results": {"why_null": "Most of this design's stacks have no gap, so charge can cross their interfaces and pin the line-up. The mean barriers are left null, as are those of each stack with no gap."}, "run_times": ["r²SCAN and HSE06 on the channel in our DFT code, 2 runs (3 to 12 atoms): 22 to 28 s each on 16 vCPUs (AMD EPYC, Intel Xeon).", "melt, quench and vibrations of the glass with PET-MAD, 6 runs (104 atoms): 2,010 to 2,328 s each on 4 vCPUs (AMD EPYC).", "r²SCAN relaxation of the glass in our DFT code, 6 runs (104 atoms): 210 to 1,118 s each on 16 vCPUs (AMD EPYC, Intel Xeon).", "levels of the glass in our DFT code, once with HSE06 and twice with dielectric-dependent PBE0, 6 runs (104 atoms): 412 to 640 s each on 16 vCPUs (AMD EPYC, Intel Xeon).", "melt and quench of the film with PET-MAD, 16 runs (127 atoms): 1,657 to 3,925 s each on 4 vCPUs (AMD EPYC).", "relaxation of the sheet on the film with PET-MAD and D3, 16 runs (163 atoms): 245 to 634 s each on 4 vCPUs (AMD EPYC).", "r²SCAN+rVV10 relaxation of the stack in our DFT code, 16 runs (163 atoms): 104 to 286 s each on 16 vCPUs (AMD EPYC, Intel Xeon)."]}